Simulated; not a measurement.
{"formula": "C26H32Cl4N4O2Pt", "space_group": "P-1", "property": "spin–orbit splittings at the band edges", "method": {"name": "r²SCAN with spin–orbit coupling", "program": "dft", "known_error": "In our tests on 11 semiconductors with no atom heavier than tellurium, r²SCAN's split-off energies were typically 5% under the measured ones (in Carrier and Wei, arXiv:cond-mat/0403409), while its gaps are usually too narrow, and its spin splittings have had only one test against measurement (Sakano et al., arXiv:1205.3005)."}, "notes": ["The bands, and so the gap, were made self-consistent with spin–orbit coupling, with no atom moved.", "The crystal has an inversion, which with time reversal keeps every level twofold, so no band's spins are split.", "Coordinates of k are in the reciprocal axes of the conventional cell."], "caution": "The crystal's structure or ground state is in some doubt; see the notes after the results.", "values": {"r²SCAN_gap_without_the_coupling_eV": 1.84, "r²SCAN_gap_with_the_coupling_eV": 1.88, "valence_top_at": "near k = (0, 0, 0.46)", "conduction_bottom_at": "zone-boundary point k = (0.5, 0, 0)", "valence_spin_splitting_meV": 0, "valence_spin_splitting_coefficient_α_eV_Å": 0, "conduction_spin_splitting_meV": 0, "conduction_spin_splitting_coefficient_α_eV_Å": 0}, "structure": {"cell": {"a": 6.617, "b": 9.923, "c": 11.808, "alpha": 65.94, "beta": 80.79, "gamma": 74.85}, "sites": [["N", "2i", 0.1383, 0.1829, 0.9025], ["N", "2i", 0.249, 0.3762, 0.7486], ["H", "2i", 0.097, 0.8668, 0.6526], ["H", "2i", 0.1041, 0.4364, 0.0905], ["H", "2i", 0.1163, 0.67, 0.7277], ["H", "2i", 0.1789, 0.4411, 0.3571], ["H", "2i", 0.1648, 0.1528, 0.1461], ["H", "2i", 0.2114, 0.0877, 0.4602], ["H", "2i", 0.2288, 0.5891, 0.2157], ["H", "2i", 0.3016, 0.3306, 0.1967], ["H", "2i", 0.3314, 0.7379, 0.6361], ["H", "2i", 0.3447, 0.5925, 0.5044], ["H", "2i", 0.3718, 0.4283, 0.0389], ["H", "2i", 0.4046, 0.5157, 0.3345], ["H", "2i", 0.4289, 0.1505, 0.0927], ["H", "2i", 0.4494, 0.9645, 0.6441], ["H", "2i", 0.4634, 0.0755, 0.7263], ["H", "2i", 0.4673, 0.8632, 0.4337], ["Pt", "1a", 0, 0, 0], ["C", "2i", 0.078, 0.2523, 0.67], ["C", "2i", 0.0787, 0.7563, 0.5323], ["C", "2i", 0.1185, 0.1587, 0.5081], ["C", "2i", 0.1176, 0.6551, 0.3722], ["C", "2i", 0.1573, 0.2658, 0.7739], ["C", "2i", 0.1602, 0.7591, 0.6423], ["C", "2i", 0.1933, 0.6628, 0.4719], ["C", "2i", 0.2019, 0.1631, 0.6075], ["C", "2i", 0.2392, 0.5447, 0.3162], ["C", "2i", 0.2254, 0.2509, 0.9524], ["C", "2i", 0.2609, 0.3634, 0.1018], ["C", "2i", 0.2692, 0.2204, 0.0804], ["C", "2i", 0.4229, 0.0802, 0.6387], ["O", "2i", 0.291, 0.367, 0.8648], ["Cl", "2i", 0.1874, 0.8683, 0.8786], ["Cl", "2i", 0.2864, 0.8873, 0.1234]], "relaxed_in": "r²SCAN+rVV10", "starting_structure": "a measured one from the Crystallography Open Database"}, "ground_state": {"method": "r²SCAN+rVV10", "program": "dft", "energy_above_hull_meV_per_atom": 245, "magnetic_order": "none"}, "notes_on_the_results": {"notes": ["Without the coupling, neither edge is a threefold level that lies clear of the other bands, so no split-off energy is given.", "The remaining notes are on the crystal's structure and ground state.", "In our tests on crystals of molecules, so narrow a gap in r²SCAN+rVV10 was typically 25 to 40% narrower than HSE06's."]}, "run_times": {"this_property": ["r²SCAN single point, 2 runs (69 atoms): 7 s (18 k-points) and 22 s (72 k-points) on 16 vCPUs (AMD EPYC).", "r²SCAN single point with band energies, 2 runs (69 atoms, 18 k-points): 17 s (bands at 53 k-points) and 38 s (bands at 82 k-points) on 16 vCPUs.", "r²SCAN+SOC single point with band energies (69 atoms, 18 k-points, with a search for the band edges over many further k-points): 50 s on 16 vCPUs (Intel Xeon).", "Together these used 36 vCPU-minutes."]}}